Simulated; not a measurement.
{"material": "R-3m Bi(0001) on I4/mmm La₂BiO₂(101)", "family": "joints between two conductors", "design": {"substrate": "La2BiO2", "film": "Bi", "fit": 1}, "method": "One abrupt interface between two stoichiometric slabs in vacuum, at 0 K, with the film strained to the substrate. Indices are on the axes of each space group's standard setting. Each crystal was relaxed beforehand in r²SCAN+rVV10 in VASP. The learned potential PET-MAD ranked its faces and endings, and with D3 chose the arrangement, and but for magnetic metals and some other magnets set the film's thinning and inner displacements and each slab's far face, which DFT holds as they are. r²SCAN+rVV10 in our DFT code (PAW, 480 eV, dipole correction) relaxed up to 6 Å on each side of the interface, and the same atoms of each slab alone, for up to three pairs of endings. The values are those of the pair with the highest work of separation less the cost of its two cuts, which is the potential's less what the bare slabs gain in DFT.", "check_against_measurements": {"summary": "The works were compared with published values for 30 pairs. The 6 pairs of solid elements, whose values rest on estimated surface energies, were 0.27 J/m² off (root mean square), but the 24 of a metal on a carbide, nitride or boride, mostly measured as liquid drops and then raised by 28% (the median by which the solid metals' calculated surface energies exceed their liquids' measured surface tensions), were 1.3 J/m² too high on average, and their differences hardly beat predicting none (1.15 against 1.26 J/m²). The work functions of 41 faces, nearly all of elements, were 0.31 eV off, and 0.11 eV too low on average. Works between other compounds, and the distance, are unchecked. About a fifth of the library was added after this comparison: most of its magnets, ordered alloys and semimetals, every crystal of over 24 atoms, and those with Pr, Nd or a noble gas.", "properties": {"work of separation": {"bar": "missed, with an error in a change of 1.18 J/m², against a bar of 0.45 and 1.44 for predicting no change", "least_change_taken_as_resolved": "1.45 J/m²"}, "contact potential": {"bar": "missed, with an error in a change of 0.41 eV, against a bar of 0.30 and 0.82 for predicting no change", "least_change_taken_as_resolved": "0.45 eV"}}}, "warnings": ["Nothing tests how far the two crystals would react in time, or whether this interface could be grown. Other faces, endings or oxygen contents can give very different values."], "caution": "Some of these results are doubtful; see the notes after them.", "substrate": {"formula": "La2BiO2", "space_group": "I4/mmm", "lattice_lengths_A": [4.058, 4.058, 14.129], "face": "(101)", "cells_in_the_ending": 1, "outer_planes_before_relaxing": "O, La at 0.3 Å, La at 1.6 Å, O at 2.0 Å", "on_the_relaxed_bare_face": "each element's outermost atom lies at a depth of 0.0 Å for O, 0.4 Å for La and 2.6 Å for Bi", "bare_work_function_eV": 1.94}, "film": {"formula": "Bi", "space_group": "R-3m", "lattice_lengths_A": [4.524, 4.524, 12.052], "face": "(0001)", "cells_in_the_ending": 1, "outer_planes_before_relaxing": "Bi, Bi at 1.6 Å", "note": "The lattice lengths are the unstrained crystal's, and the bare levels the strained film's.", "bare_work_function_eV": 3.99}, "fit": "7 cells of Bi(0001) on 4 of La₂BiO₂(101), with [10-10] along [1-1-1], in 119.3 Å² and 102 atoms; the film is strained by −0.1% and −3.7% in the plane and +2.9% along its normal", "values": {"work_of_separation_J_per_m2": 0.62, "shortest_distance_across_A": 3.13, "contact_potential_eV": 2.05}, "standard_errors": {}, "definitions": {"work_of_separation_J_per_m2": "The energy to part the interface into two relaxed slabs, with the film still strained.", "shortest_distance_across_A": "The shortest distance between an atom of the substrate and one of the film.", "contact_potential_eV": "The film's work function less the substrate's, on the bare faces that join."}, "search": ["the learned potential PET-MAD, with D3's dispersion, relaxed 32 placings of 2 pairs of endings, and has a work of separation of 0.66 J/m² for this one", "La₂BiO₂ ends, before relaxing and in one cell of its face, in O, La at 0.3 Å, La at 1.6 Å, O at 2.0 Å", "Bi ends, before relaxing and in one cell of its face, in Bi, Bi at 1.6 Å"], "other_endings": ["in the same DFT with La₂BiO₂ ending in Bi, O at 1.0 Å, La at 1.3 Å, La at 2.6 Å, which ranks 0.09 J/m² behind: contact potential +0.76 eV and work of separation 0.51 J/m², with a bare work function of 3.23 eV for La₂BiO₂ and Bi–O nearest across (its joined cell's furthest atom, of Bi, moved 0.81 Å)"], "bonding": "shortest distance across 3.13 Å (Bi–O, the film's atom first); contacts within 1.17 times their covalent radii and 0.7 Å of both atoms' shortest: Bi–La 7.5 per nm² at 3.37–4.12 Å", "structure": {"cell_A": [[2.029, 7.35, 0.0], [-14.202, 7.35, 0.0], [0.0, 0.0, 35.84]], "symbols": "Bi O La La O Bi O La La O Bi O La La O Bi O La La O Bi O La La O Bi O La La O Bi O La La O Bi O La La O Bi O La La O Bi O La La O Bi O La La O Bi O La La O Bi Bi Bi Bi Bi Bi Bi Bi Bi Bi Bi Bi Bi Bi Bi Bi Bi Bi Bi Bi Bi Bi Bi Bi Bi Bi Bi Bi Bi Bi Bi Bi Bi Bi Bi Bi Bi Bi Bi Bi Bi Bi", "substrate_atoms": 60, "positions_from_the_learned_potential_A": [[-10.15, 10.37, 6.77], [-10.14, 6.59, 6.89], [-8.11, 7.62, 7.07], [-8.12, 12.37, 8.56], [-10.14, 13.56, 8.92], [-10.14, 9.57, 9.68], [-10.14, 5.65, 10.9], [-12.17, 6.8, 11.18], [-8.12, 11.21, 12.38], [-10.16, 12.36, 12.79], [-10.31, 8.35, 13.87], [-8.12, 11.83, 14.66], [-10.14, 12.89, 15.07], [-8.09, 10.05, 16.12], [-10.08, 11.04, 16.48], [-6.09, 10.37, 6.77], [-6.09, 6.59, 6.89], [-4.06, 7.62, 7.07], [-6.09, 5.02, 8.56], [-8.11, 6.21, 8.92], [-6.09, 9.57, 9.68], [-6.09, 5.65, 10.9], [-8.12, 6.8, 11.18], [-6.07, 3.88, 12.42], [-8.12, 5.02, 12.77], [-5.89, 8.41, 13.89], [-6.08, 4.57, 14.68], [-8.14, 5.65, 15.01], [-4.1, 10.22, 16.23], [-6.1, 11.23, 16.45], [-0.0, 3.02, 6.77], [-12.17, 13.95, 6.89], [-12.17, 7.62, 7.07], [-12.17, 12.37, 8.56], [0.0, 6.21, 8.92], [0.0, 2.22, 9.68], [-12.17, 13.0, 10.9], [-0.0, 6.8, 11.18], [-12.19, 11.21, 12.42], [0.01, 5.01, 12.83], [-0.35, 1.03, 13.96], [-12.16, 11.77, 14.75], [0.03, 5.55, 15.14], [-12.16, 10.04, 16.28], [0.04, 3.73, 16.61], [-4.06, 3.02, 6.77], [-2.03, 6.59, 6.89], [0.0, 7.62, 7.07], [-2.03, 5.02, 8.56], [-4.06, 6.21, 8.92], [-4.06, 2.22, 9.68], [-2.03, 5.65, 10.9], [-4.06, 6.8, 11.18], [-2.02, 3.9, 12.47], [-4.04, 5.04, 12.81], [-1.67, 8.41, 13.98], [-2.03, 4.54, 14.8], [-4.06, 5.68, 15.07], [-2.09, 2.9, 16.46], [-4.14, 3.95, 16.57], [-1.34, 7.68, 29.07], [0.53, 5.94, 27.43], [-0.76, 1.07, 24.83], [-1.22, 7.73, 23.2], [-12.16, 9.12, 20.37], [-0.53, 0.94, 18.92], [-0.18, 3.48, 29.07], [-12.52, 9.09, 27.43], [-11.77, 11.57, 24.83], [-0.04, 3.52, 23.2], [-9.14, 12.49, 20.67], [-11.63, 11.85, 19.08], [-10.04, 9.78, 29.07], [-8.17, 8.04, 27.43], [-7.42, 10.52, 24.83], [-9.91, 9.83, 23.18], [-6.7, 3.95, 20.59], [-7.3, 10.54, 19.29], [-11.2, 13.98, 29.07], [-9.33, 12.24, 27.43], [-10.61, 7.37, 24.83], [-11.06, 14.03, 23.2], [-8.04, 7.91, 20.53], [-10.39, 7.32, 18.59], [-5.69, 8.73, 29.07], [-3.82, 6.99, 27.43], [-3.08, 9.47, 24.83], [-5.57, 8.78, 23.19], [-2.28, 2.85, 20.55], [-2.84, 9.31, 19.19], [-8.88, 5.58, 29.07], [-7.01, 3.84, 27.43], [-6.26, 6.32, 24.83], [-8.74, 5.62, 23.2], [-3.74, 6.91, 20.71], [-6.08, 6.36, 18.79], [-4.53, 4.53, 29.07], [-2.66, 2.79, 27.43], [-1.92, 5.27, 24.83], [-4.4, 4.56, 23.21], [0.64, 6.04, 20.77], [-1.75, 5.43, 18.98]], "relaxed_positions_A": [[-10.15, 10.37, 6.77], [-10.14, 6.59, 6.89], [-8.11, 7.62, 7.07], [-8.12, 12.37, 8.56], [-10.14, 13.56, 8.92], [-10.14, 9.57, 9.68], [-10.14, 5.65, 10.9], [-12.17, 6.8, 11.18], [-8.12, 11.19, 12.36], [-10.17, 12.34, 12.8], [-10.34, 8.36, 13.82], [-8.13, 11.82, 14.67], [-10.16, 12.88, 15.06], [-8.1, 10.02, 16.09], [-10.1, 10.99, 16.49], [-6.09, 10.37, 6.77], [-6.09, 6.59, 6.89], [-4.06, 7.62, 7.07], [-6.09, 5.02, 8.56], [-8.11, 6.21, 8.92], [-6.09, 9.57, 9.68], [-6.09, 5.65, 10.9], [-8.12, 6.8, 11.18], [-6.07, 3.88, 12.4], [-8.12, 5.01, 12.78], [-5.91, 8.43, 13.82], [-6.08, 4.58, 14.69], [-8.14, 5.65, 15.0], [-4.09, 10.21, 16.22], [-6.1, 11.19, 16.45], [-0.0, 3.02, 6.77], [-12.17, 13.95, 6.89], [-12.17, 7.62, 7.07], [-12.17, 12.37, 8.56], [0.0, 6.21, 8.92], [0.0, 2.22, 9.68], [-12.17, 13.0, 10.9], [0.0, 6.8, 11.18], [-12.19, 11.2, 12.4], [0.01, 5.0, 12.83], [-0.3, 1.05, 13.93], [-12.17, 11.75, 14.76], [0.02, 5.54, 15.12], [-12.19, 10.01, 16.28], [0.03, 3.73, 16.62], [-4.06, 3.02, 6.77], [-2.03, 6.59, 6.89], [0.0, 7.62, 7.07], [-2.03, 5.02, 8.56], [-4.06, 6.21, 8.92], [-4.06, 2.22, 9.68], [-2.03, 5.65, 10.9], [-4.06, 6.8, 11.18], [-2.02, 3.89, 12.45], [-4.04, 5.04, 12.82], [-1.71, 8.42, 13.94], [-2.03, 4.53, 14.81], [-4.06, 5.68, 15.06], [-2.1, 2.88, 16.46], [-4.13, 3.94, 16.59], [-1.33, 7.66, 29.07], [0.54, 5.91, 27.42], [-0.74, 1.04, 24.82], [-1.2, 7.73, 23.19], [-12.2, 9.16, 20.47], [-0.5, 0.92, 18.96], [-0.17, 3.46, 29.07], [-12.5, 9.06, 27.42], [-11.76, 11.54, 24.82], [-0.02, 3.49, 23.18], [-9.15, 12.46, 20.73], [-11.6, 11.87, 19.09], [-10.02, 9.76, 29.07], [-8.15, 8.01, 27.42], [-7.41, 10.49, 24.82], [-9.89, 9.8, 23.16], [-6.72, 3.94, 20.65], [-7.28, 10.55, 19.31], [-11.18, 13.96, 29.07], [-9.31, 12.21, 27.42], [-10.6, 7.34, 24.82], [-11.04, 14.02, 23.19], [-7.98, 7.96, 20.65], [-10.38, 7.37, 18.78], [-5.67, 8.71, 29.07], [-3.81, 6.96, 27.42], [-3.06, 9.44, 24.82], [-5.55, 8.76, 23.17], [-2.29, 2.86, 20.57], [-2.82, 9.31, 19.24], [-8.86, 5.56, 29.07], [-6.99, 3.81, 27.42], [-6.25, 6.29, 24.82], [-8.71, 5.59, 23.19], [-3.72, 6.89, 20.74], [-6.08, 6.39, 18.86], [-4.51, 4.51, 29.07], [-2.65, 2.76, 27.42], [-1.9, 5.24, 24.82], [-4.36, 4.53, 23.19], [0.64, 6.02, 20.79], [-1.74, 5.45, 18.99]], "largest_force_eV_per_A": 0.045}, "notes_on_the_results": {"warnings": ["Bi has few states at its Fermi level, which its faces, strain or doping can therefore move, and it's calculated without spin–orbit coupling."]}, "run_times": ["structure search with the learned potential PET-MAD and D3 (102 atoms): 260 s on 16 vCPUs (AMD EPYC).", "r²SCAN+rVV10 relaxation of a slab in our DFT code, 5 runs (42 to 102 atoms): 38 to 462 s each on 16 vCPUs (AMD EPYC).", "r²SCAN+rVV10 single point of a slab in our DFT code, 2 runs (102 atoms): 351 to 367 s each on 60 vCPUs (AMD EPYC, Intel Xeon).", "r²SCAN+rVV10 single point of a slab in our DFT code, 3 runs (42 to 60 atoms): 116 to 193 s each on 16 vCPUs (AMD EPYC, Intel Xeon)."]}